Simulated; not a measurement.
{"formula": "Ag3MgCl8", "space_group": "C2/m", "property": "orbital make-up of the electronic states", "method": {"name": "r²SCAN+rVV10, with Löwdin's projections of the states", "program": "our DFT code", "known_error": "In our tests on 61 crystals, our DFT code and VASP agreed within 0.05 eV on a centre and 1 point on a share nine times in ten, but another choice of orbitals often changes a share by 10 to 60% of itself, and typically moves a centre by 0.1 eV, or by 0.3 for an early metal's d and 0.7 for a metal's p."}, "notes": ["Our DFT code projects the states on free atoms' orbitals, made orthogonal by Löwdin's method, and our own script averages over energy, so counts and shares are approximate.", "A shell's centre is the mean energy of the middle 80% of its filled states, over all its element's atoms, and its marks are the means around their 10% and 90% points. Its count includes its share of the bonds, so a formally empty shell has one too.", "Energies are from the Fermi level, and states are counted down to −12 eV, or −17 for Cl 3p. A shell may have gaps between its marks, so its centre is a mean and needn't be a level. Weight in a distant band can pull a mark far out, and the centre too.", "Densities of states are of both spins, and are converged to about 5%, except beside narrow peaks and in dips. Those at the Fermi level are averaged over about 0.1 eV, so beside a steep edge they take in its tail.", "The rest of the states lies in shells that aren't named, such as most elements' outer s, or in no orbital, as between the atoms. Most metals' empty p shells aren't projected on, so their neighbours' counts and shares take in part of that weight.", "The remaining notes are on the crystal's structure and ground state.", "Without a U, r²SCAN+rVV10 can turn an insulating oxide or halide with moments into a metal.", "r²SCAN+rVV10 can give a metal moments that are too large, or that the real one lacks, and can choose the wrong order."], "values": {"filled_shells": {"Ag 4d": {"electrons_per_atom": 9.5, "centre_eV": -3.55, "lower_mark_eV": -5.1, "upper_mark_eV": -1.6}, "Cl 3p": {"electrons_per_atom": 5.5, "centre_eV": -2.76, "lower_mark_eV": -4.8, "upper_mark_eV": -1.0}}, "states_at_the_fermi_level_per_eV_per_atom": 0.38, "mean_states_per_eV_per_atom_in_ranges_from_the_fermi_level": {"−1.5 to 0 eV": 0.57, "−0.3 to 0 eV": 0.22, "0 to 0.3 eV": 0.44, "0 to 1.5 eV": 0.17}, "shares_at_the_fermi_level_percent": {"Cl 3p": 65, "Ag 4d": 34, "the rest": 2}, "states_at_the_fermi_level_per_eV_per_atom_of_its_element": {"Ag 4d": 0.51, "Cl 3p": 0.37}}, "structure": {"cell": {"a": 12.877, "b": 7.132, "c": 6.897, "beta": 117.91}, "sites": [["Ag", "2a", 0, 0, 0], ["Ag", "4f", 0.25, 0.25, 0.5], ["Mg", "2b", 0, 0.5, 0], ["Cl", "4i", 0.2636, 0, 0.2693], ["Cl", "4i", 0.2708, 0, 0.774], ["Cl", "8j", 0.0096, 0.2481, 0.764]], "relaxed_in": "r²SCAN+rVV10", "starting_structure": "a calculated one from the Alexandria database"}, "ground_state": {"method": "r²SCAN+rVV10", "program": "our DFT code", "energy_above_hull_meV_per_atom": 21, "magnetic_order": "antiferromagnetic"}, "notes_on_the_results": {"notes": ["Within 1.5 eV of the Fermi level the density of states, per eV and atom and averaged over about 0.1 eV, is highest (0.95) at −1.00 eV. Within 1.5 eV of the Fermi level it is lowest (0.000) at the upper end of that range."]}, "run_times": {"this_property": ["Our DFT code, r²SCAN+rVV10 single point with density of states (24 atoms, 6×6×6 k-mesh, 11×11×11 k-mesh for the density of states, spin-polarised): 8.7 min on 16 vCPUs (Intel Xeon)."]}}